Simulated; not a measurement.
{"formula": "Gd6BCl12", "space_group": "R-3", "property": "electric field gradients and quadrupole couplings", "method": {"name": "r²SCAN+rVV10", "program": "dft", "known_error": "In our tests on 74 crystals, none a known magnet or with a U, 83 quadrupole couplings lay typically 10% from the measured ones, but small ones can be far off, and in four salts with nearly degenerate d orbitals Fe's Mössbauer splittings were mostly 1.6 to 3 times too large."}, "notes": ["The gradients are for atoms at rest. Vzz is the tensor's principal value of largest size. A coupling is the size of eQVzz/h, for the isotope's tabulated quadrupole moment Q (Stone, IAEA, INDC(NDS)-0833, 2021). A site's number counts its element's sites in the structure's order.", "Spin–orbit coupling is left out, which can move the gradients at and beside Gd. In our tests it moved some heavy elements' by next to nothing, and Bi's in Bi₂Se₃ by over half.", "The gradient at Gd is less sure than the known error says: in our tests on three metals, Gd's was 0.4 to 1.6 times the measured one.", "The gradients are those of the magnetic state, whose order, uneven filling of the orbitals or slight distortion can give a site a gradient or an asymmetry that the structure's symmetry forbids. Where it makes a site's atoms differ, the largest is given. An NQR line leaves out the hyperfine field of that order, which would split it.", "The remaining notes are on the crystal's structure and ground state.", "r²SCAN+rVV10 can choose the wrong magnetic order, or give one to a crystal that really has none."], "caution": "The crystal's structure or ground state is in some doubt; see the notes after the results.", "values": {"sites": {"Gd": {"Vzz_1e21_V_per_m2": -6.73, "asymmetry": 0.69, "isotope": "155Gd", "quadrupole_coupling_size_MHz": 207, "highest_NQR_line_MHz": 111}, "B": {"Vzz_1e21_V_per_m2": -0.023, "asymmetry": 0.0, "isotope": "11B", "quadrupole_coupling_size_MHz": 0.023, "highest_NQR_line_MHz": 0.011}, "Cl1": {"Vzz_1e21_V_per_m2": -5.62, "asymmetry": 0.76, "Vzz_axis": "at 87° to its shortest bond (to Gd)", "isotope": "35Cl", "quadrupole_coupling_size_MHz": 11.1, "highest_NQR_line_MHz": 6.07}, "Cl2": {"Vzz_1e21_V_per_m2": -3.26, "asymmetry": 0.13, "Vzz_axis": "at 89° to its shortest bond (to Gd)", "isotope": "35Cl", "quadrupole_coupling_size_MHz": 6.44, "highest_NQR_line_MHz": 3.23}}}, "structure": {"cell": {"a": 14.123, "c": 8.905}, "sites": [["Gd", "18f", 0.0421, 0.1646, 0.8219], ["B", "3a", 0, 0, 0], ["Cl", "18f", 0.0313, 0.5865, 0.6643], ["Cl", "18f", 0.048, 0.1859, 0.3408]], "relaxed_in": "r²SCAN+rVV10", "starting_structure": "a guess, made by putting other elements into another crystal's structure, and relaxing or resizing it with learned potentials"}, "ground_state": {"method": "r²SCAN+rVV10", "program": "dft", "energy_above_hull_meV_per_atom": 21, "magnetic_order": "ferromagnetic", "kind_of_order_is_decided_in_this_method": false}, "notes_on_the_results": {"notes": ["By Löwdin's projections, Cl1's p orbital along the axis of Vzz holds 1.88 electrons, and the two across it 1.78 each on average; Cl2's p orbital along the axis of Vzz holds 1.86 electrons, and the two across it 1.78 each on average. These counts move charge from anions to cations, so they compare only between sites with like neighbours, and to about 0.03 electron. In our tests an imbalance of under 0.2 electron followed the gradient poorly.", "The remaining notes are on the crystal's structure and ground state.", "The magnetic order is undecided, since the lowest states are too close to rank with confidence.", "The gap depends on the order: in r²SCAN+rVV10 and on the same k-points, another state, with opposed spins and no net moment, has a gap that is 0.09 eV wider.", "In r²SCAN+rVV10, a gap as narrow as this crystal's is often half the real one, or less."]}, "run_times": {"this_property": ["r²SCAN+rVV10 single point with electric field gradients (19 atoms, 128 k-points, spin-polarised): 49 s on 16 vCPUs (AMD EPYC).", "r²SCAN+rVV10 single point (19 atoms, 128 k-points, spin-polarised): 59 s on 16 vCPUs (AMD EPYC).", "Together these used 29 vCPU-minutes."]}}